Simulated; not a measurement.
{"formula": "Mg3Ga4Al7", "space_group": "C2/m", "property": "relaxed structure and formation energy", "method": {"name": "r²SCAN", "program": "dft", "known_error": "On alloys and other crystals with few anions or none in our tests, it missed measured formation enthalpies by 0.05 eV per atom and volumes by 1.5% on average. Its competing phases and elements may have used any of our builds. Put on one zero, their energies agreed within 0.13 meV per atom in nine of ten, but about one magnetic run in fifty ended in another state."}, "notes": ["A learned potential took the relaxation's first steps, and DFT finished it. No distortion of lower symmetry was looked for, except any that an order of spins or orbitals brings, so the crystal may be unstable against one.", "The hull is built from a list of measured and predicted phases of these elements, in the same method. Most of those were relaxed by a learned potential and then loosely by DFT, which in a few left the potential's cell as it was.", "The states at the Fermi level are averaged over about 0.1 eV.", "A label such as Mg1 counts that element's sites, in the structure's order.", "The formation energy is relative to hcp Mg, α-Ga and fcc Al.", "Our list of phases has no other structure of this formula, so none was compared."], "values": {"formation_energy_eV_per_atom": -0.014, "energy_above_hull_meV_per_atom": 68, "cohesive_energy_eV_per_atom": 2.99, "band_gap_eV": 0.0, "states_at_fermi_level_per_eV_per_atom": 0.3, "unenhanced_sommerfeld_coefficient_mJ_per_K2_per_mol_of_atoms": 0.71, "density_g_per_cm3": 3.53, "volume_Å3_per_atom": 18.18, "magnetic_order": "none", "dimensions_of_bonding": 3, "is_polar": false, "nearest_neighbours_Å": {"Ga–Al": 2.5, "Mg–Ga": 2.87}, "neighbours": {"Mg1": "6 Ga (2 at 2.87 and 4 at 3.18 Å) and 4 Al at 3.44 Å", "Mg2": "4 Ga (2 at 2.96 and 2 at 3.00 Å) and 10 Al at 3.01 to 3.19 Å", "Ga1": "6 Al at 2.60 to 2.68 Å and 3 Mg (1 at 2.87 and 2 at 2.96 Å)", "Ga2": "5 Al at 2.50 to 2.67 Å and 4 Mg (2 at 3.00 and 2 at 3.18 Å)", "Al1": "2 Ga at 2.63 Å, 6 Al (4 at 2.82 and 2 at 3.01 Å) and 4 Mg at 3.10 Å [cuboctahedron]", "Al2": "3 Ga (2 at 2.64 and 1 at 2.67 Å), 5 Al (2 at 2.81, 2 at 2.93 and 1 at 3.01 Å) and 3 Mg (2 at 3.01 and 1 at 3.19 Å)", "Al3": "4 Ga (1 at 2.50, 2 at 2.60 and 1 at 2.68 Å), 3 Al (2 at 2.78 and 1 at 3.25 Å) and 3 Mg (1 at 3.05 and 2 at 3.17 Å)", "Al4": "3 Ga (1 at 2.57 and 2 at 2.65 Å), 5 Al (2 at 2.81, 2 at 2.82 and 1 at 3.25 Å) and 4 Mg (1 at 3.03, 1 at 3.15 and 2 at 3.44 Å)"}, "lowest_mixture_of_other_formulas": [{"formula": "MgGaAl", "space_group": "Pnma", "share_of_atoms": 0.429, "formation_energy_eV_per_atom": -0.119, "structure_is_from": "Alexandria"}, {"formula": "Al", "share_of_atoms": 0.357}, {"formula": "MgGa2", "space_group": "P6_3/mmc", "share_of_atoms": 0.214, "formation_energy_eV_per_atom": -0.149, "structure_is_from": "the Materials Project"}], "energy_above_that_mixture_meV_per_atom": 68}, "structure": {"cell": {"a": 15.709, "b": 4.016, "c": 9.47, "beta": 121.56}, "sites": [["Mg", "2a", 0, 0, 0], ["Mg", "4i", 0.3244, 0, 0.3177], ["Ga", "4i", 0.1037, 0, 0.8254], ["Ga", "4i", 0.3335, 0, 0.7445], ["Al", "2c", 0, 0, 0.5], ["Al", "4i", 0.1703, 0, 0.4403], ["Al", "4i", 0.3031, 0, 0.9783], ["Al", "4i", 0.4761, 0, 0.6863]], "relaxed_in": "r²SCAN", "before_relaxation": {"source": "a calculated one from the Alexandria database", "space_group": "C2/m", "cell": {"a": 15.766, "b": 4.101, "c": 9.585, "beta": 122.41}, "sites": [["Mg", "2a", 0, 0, 0], ["Mg", "4i", 0.3191, 0, 0.3134], ["Ga", "4i", 0.1045, 0, 0.829], ["Ga", "4i", 0.338, 0, 0.7466], ["Al", "2c", 0, 0, 0.5], ["Al", "4i", 0.1688, 0, 0.4409], ["Al", "4i", 0.3052, 0, 0.9783], ["Al", "4i", 0.478, 0, 0.682]]}}, "notes_on_the_results": {"notes": ["No moments survive from a start with parallel spins."]}, "run_times": {"relaxation_and_ground_state": ["The learned potential PET-MAD, first guess at the structure, which DFT may not use (14 atoms): 14 s on 4 vCPUs (AMD EPYC).", "r²SCAN single point, 2 runs (14 atoms): 10 s (120 k-points, light settings) and 11 s (40 k-points, spin-polarised) on 4 vCPUs (AMD EPYC).", "r²SCAN single point, 2 runs (14 atoms): 8 s (120 k-points, spin-polarised, light settings) and 11 s (400 k-points) on 16 vCPUs (AMD EPYC).", "r²SCAN relaxation, 2 runs (14 atoms): 16 s (160 k-points, 7 steps) and 23 s (400 k-points, 6 steps) on 16 vCPUs (AMD EPYC).", "r²SCAN single point with band energies (14 atoms, 200 k-points, bands at 270 k-points): 14 s on 16 vCPUs (AMD EPYC).", "Together these used 22 vCPU-minutes."]}}